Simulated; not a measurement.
{"formula": "Sr2Pd(OH)8", "space_group": "P2_1/c", "property": "band gap", "method": {"name": "HSE06, without phonons or spin–orbit coupling, but for the values that name the coupling", "program": "dft", "known_error": "We have no test on such crystals, and in our tests on nine compounds of Pd, Pt or Ir without moments, none an oxide, fluoride or chloride, HSE06 missed the measured gap by 0.3 eV on average, either way."}, "notes": ["If this gap lies between the filled and the empty d levels of Pd, excitations within that shell can absorb light far below it.", "HSE06's band edges were sought on its k-mesh, at points where the ground state's bands lie at or near their edges, and where its own levels pointed to a narrower gap. So a place that symmetry doesn't fix is usually taken from those bands, and is only rough.", "Coordinates of k are in the reciprocal axes of the conventional cell."], "structure": {"cell": {"a": 5.955, "b": 10.986, "c": 5.97, "beta": 113.08}, "sites": [["Sr", "4e", 0.271, 0.1278, 0.6045], ["Pd", "2a", 0, 0, 0], ["O", "4e", 0.0163, 0.1683, 0.8756], ["O", "4e", 0.1187, 0.5616, 0.2506], ["O", "4e", 0.345, 0.0248, 0.2357], ["O", "4e", 0.4428, 0.7304, 0.4746], ["H", "4e", 0.1498, 0.6901, 0.7336], ["H", "4e", 0.2402, 0.6255, 0.3406], ["H", "4e", 0.3653, 0.7381, 0.0774], ["H", "4e", 0.4066, 0.0859, 0.1568]], "relaxed_in": "r²SCAN", "starting_structure": "a guess, made by putting other elements into another crystal's structure, and relaxing or resizing it with learned potentials"}, "values": {"band_gap_eV": 4.04, "gap_type": "indirect", "valence_top_at": "Γ", "conduction_bottom_at": "near k = (0.47, 0.05, −0.41)", "least_direct_gap_eV": 4.1, "least_direct_gap_at": "zone-boundary point k = (0.5, 0.5, −0.5)", "band_gap_with_spin_orbit_eV": 4.04}, "ground_state": {"method": "r²SCAN", "program": "dft", "energy_above_hull_meV_per_atom": 0, "band_gap_eV": 2.58, "magnetic_order": "none"}, "notes_on_the_results": {"notes": ["Spin–orbit coupling doesn't change the gap in r²SCAN on this structure, and so is taken not to change HSE06's."]}, "run_times": {"this_property": ["HSE06 single point with band energies (38 atoms, 32 k-points, bands at 2 k-points): 43 s on 16 vCPUs (Intel Xeon).", "r²SCAN+SOC single point with band energies (38 atoms, 32 k-points, with a search for the band edges over many further k-points): 44 s on 16 vCPUs (Intel Xeon).", "Together these used 23 vCPU-minutes.", "Of these, the runs added for a study of the band edges with spin–orbit coupling (methods run: r²SCAN+SOC) used 12 vCPU-minutes.", "A calculation may also rest on runs that weren't added for it."]}}